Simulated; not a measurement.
{"formula": "SnBr2", "space_group": "P6_3/m", "property": "relaxed structure and formation energy", "method": {"name": "r²SCAN+rVV10", "program": "our DFT code", "known_error": "On crystals of molecules or chains in our tests, it missed measured formation enthalpies by 0.07 eV per atom and volumes by 3% on average. Its competing phases and elements may have used any of our builds. Put on one zero, their energies agreed within 0.13 meV per atom in nine of ten, but about one magnetic run in fifty ended in another state."}, "notes": ["A learned potential took the relaxation's first steps, and DFT finished it. No distortion of lower symmetry was looked for, except any that an order of spins or orbitals brings, so the crystal may be unstable against one.", "The values with spin–orbit coupling rest on a further run, with no atom moved. All the others leave it out. In our tests on six compounds, our DFT code and VASP differed by 0.01 eV per atom on average in the coupling's effect on the formation energy.", "The hull is built from a list of measured and predicted phases of these elements, in the same method. Most of those were relaxed by a learned potential and then loosely by DFT, which in a few left the potential's cell as it was.", "A label such as Br1 counts that element's sites, in the structure's order.", "The gap of a halide in r²SCAN+rVV10 is typically 25 to 35% too narrow, by our tests."], "structure": {"cell": {"a": 12.351, "c": 4.326}, "sites": [["Sn", "6h", 0.1061, 0.4138, 0.25], ["Br", "6h", 0.2417, 0.2344, 0.25], ["Br", "6h", 0.5177, 0.1358, 0.25]], "relaxed_in": "r²SCAN+rVV10", "before_relaxation": {"source": "a calculated one from the Materials Project", "space_group": "P6_3/m", "cell": {"a": 12.748, "c": 4.338}, "sites": [["Sn", "6h", 0.0954, 0.4104, 0.25], ["Br", "6h", 0.2437, 0.2397, 0.25], ["Br", "6h", 0.5196, 0.1336, 0.25]]}}, "values": {"formation_energy_eV_per_atom": -0.828, "energy_above_hull_meV_per_atom": 0, "cohesive_energy_eV_per_atom": 2.97, "band_gap_eV": 2.72, "gap_is_direct": true, "least_direct_gap_eV": 2.72, "density_g_per_cm3": 4.85, "volume_Å3_per_atom": 31.75, "magnetic_order": "none", "formation_energy_with_spin_orbit_eV_per_atom": -0.816, "band_gap_with_spin_orbit_eV": 2.64, "least_direct_gap_with_spin_orbit_eV": 2.64, "dimensions_of_bonding": 1, "is_polar": false, "nearest_neighbours_Å": {"Sn–Br": 2.81}, "neighbours": {"Sn": "6 Br (3 at 2.81 to 2.84 and 3 at 3.20 to 3.38 Å) [2 more Br at 3.68 Å]", "Br1": "3 Sn (2 at 2.84 and 1 at 3.38 Å, the nearest two 99° apart)", "Br2": "3 Sn (1 at 2.81 and 2 at 3.20 Å)"}, "lowest_mixture_of_other_formulas": [{"formula": "SnBr4", "space_group": "P2_1/c", "share_of_atoms": 0.833, "formation_energy_eV_per_atom": -0.744, "structure_is_from": "the Materials Project"}, {"formula": "Sn", "share_of_atoms": 0.167}], "energy_above_that_mixture_meV_per_atom": -207}, "measured": ["Measured on SnBr2 (Pnma): band gap 3.5 eV (single crystal, 300 K, optical absorption).", "Measured on SnBr2 (Pnma): band gap 3.4 eV (powder, 300 K, diffuse reflectance).", "Measured on SnBr2 (Pnma): band gap 3.4 eV.", "Measured on SnBr2 (Pnma): cohesive energy 2.71 eV per atom (heats of formation).", "Measured on SnBr2 (Pnma): cohesive energy 193 kcal/mol (298 K).", "Measured on SnBr2 (Pnma): density 4.92 g/cm³.", "Measured on SnBr2 (Pnma): density 4.923 g/cm³.", "Measured on SnBr2 (Pnma): formation enthalpy -63.6 kcal/mol (single crystal, 298 K).", "Measured on SnBr2 (Pnma): formation enthalpy -61.4 kcal/mol, or -0.888 eV/atom (298 K).", "Measured on SnBr2 (Pnma): formation enthalpy -266.1 kJ/mol (298 K)."], "notes_on_the_results": {"notes": ["Through its 6 Br, Sn shares edges with 4 Sn, and corners with 4 Sn (Sn–Br–Sn 109°).", "The strongest bonds, judged by their lengths, form chains, and the shortest contact between those is Sn–Br at 3.38 Å.", "The formation energy is relative to grey Sn and solid Br₂.", "Another structure of this formula, one from the Materials Project in space group Pnma, lies 5 meV per atom below the crystal, which counts as a tie, and its volume is about 2% smaller.", "No moments survive from a start with parallel spins.", "The band gap is direct, at M."]}, "run_times": {"relaxation_and_ground_state": ["Our DFT code, r²SCAN+rVV10 single point, 2 runs (18 atoms): 9 s (20 k-points) and 20 s (24 k-points, spin-polarised) on 4 vCPUs (AMD EPYC).", "Our DFT code, r²SCAN+rVV10 relaxation, 2 runs (18 atoms): 8 s (81 k-points, 2 steps) and 12 s (24 k-points, 7 steps) on 16 vCPUs (AMD EPYC).", "Our DFT code, r²SCAN+rVV10 single point with band energies (18 atoms, 24 k-points, bands at 37 k-points): 12 s on 16 vCPUs (AMD EPYC).", "Our DFT code, r²SCAN+rVV10 single point with band energies (18 atoms, 24 k-points, bands at 7 k-points): 14 s on 4 vCPUs (AMD EPYC).", "Our DFT code, r²SCAN+rVV10+SOC single point with band energies (18 atoms, 20 k-points, bands at 7 k-points): 14 s on 16 vCPUs (AMD EPYC).", "Together these used 15 vCPU-minutes."]}}